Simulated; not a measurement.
{"formula": "Cs4PbGe3Br12", "space_group": "Im-3m", "property": "orbital make-up of the electronic states", "method": {"name": "r²SCAN+rVV10, with Löwdin's projections of the states", "program": "our DFT code", "known_error": "In our tests on 61 crystals, our DFT code and VASP agreed within 0.05 eV on a centre and 1 point on a share nine times in ten, but another choice of orbitals often changes a share by 10 to 60% of itself, and typically moves a centre by 0.1 eV, or by 0.3 for an early metal's d and 0.7 for a metal's p."}, "notes": ["Our DFT code projects the states on free atoms' orbitals, made orthogonal by Löwdin's method, and our own script averages over energy, so counts and shares are approximate.", "A shell's centre is the mean energy of the middle 80% of its filled states, over all its element's atoms, and its marks are the means around their 10% and 90% points. Its count includes its share of the bonds, so a formally empty shell has one too.", "Energies are from the valence-band top, and states are counted down to −17 eV. A shell may have gaps between its marks, so its centre is a mean and needn't be a level. Weight in a distant band can pull a mark far out, and the centre too.", "The shares of the highest filled and the lowest empty state are means over any states that are degenerate with them. Those within 0.3 eV can differ, since a flatter band nearby can outweigh that state.", "The rest of the states lies in shells that aren't named, such as most elements' outer s, or in no orbital, as between the atoms. Most metals' empty p shells aren't projected on, so their neighbours' counts and shares take in part of that weight.", "The empty d shell of Cs isn't projected on, so the other atoms' shares take in part of that weight.", "These states are calculated without spin–orbit coupling, which would split Br 4p, Cs 5p and Pb 6p, and could mix or swap the make-up of the band edges.", "The remaining notes are on the crystal's structure and ground state.", "The ground state's two gaps alone don't show whether spin–orbit coupling has inverted the bands.", "Without spin–orbit coupling, the gap in r²SCAN+rVV10 of a compound of Pb, Bi or Po can be far wider than the real one, as it is in PbTe and Bi₂Te₃.", "With spin–orbit coupling a gap in r²SCAN+rVV10 is usually too narrow, unless the bands are inverted, so it needn't be nearer the real one than the gap without."], "caution": "Some of these results are doubtful; see the notes after them.", "structure": {"cell": {"a": 11.187}, "sites": [["Cs", "8c", 0.25, 0.25, 0.25], ["Pb", "2a", 0, 0, 0], ["Ge", "6b", 0, 0.5, 0.5], ["Br", "12d", 0.25, 0, 0.5], ["Br", "12e", 0.2595, 0, 0]], "relaxed_in": "r²SCAN+rVV10", "starting_structure": "a calculated one from the Alexandria database"}, "values": {"filled_shells": {"Cs 5p": {"electrons_per_atom": 6.0, "centre_eV": -8.73, "lower_mark_eV": -8.8, "upper_mark_eV": -8.7}, "Pb 6s": {"electrons_per_atom": 1.9, "centre_eV": -7.94, "lower_mark_eV": -10.6, "upper_mark_eV": -2.1}, "Pb 6p": {"electrons_per_atom": 1.5, "centre_eV": null, "lower_mark_eV": null, "upper_mark_eV": -2.3}, "Ge 4s": {"electrons_per_atom": 1.9, "centre_eV": -7.43, "lower_mark_eV": -10.9, "upper_mark_eV": -1.6}, "Ge 4p": {"electrons_per_atom": 1.7, "centre_eV": null, "lower_mark_eV": null, "upper_mark_eV": -2.7}, "Br 4p": {"electrons_per_atom": 5.5, "centre_eV": -3.26, "lower_mark_eV": -5.3, "upper_mark_eV": -2.3}}, "shares_within_0.3_eV_of_the_valence_band_top_percent": {"Br 4p": 54, "Ge 4s": 26, "Ge 4p": 9, "Pb 6s": 7, "Pb 6p": 3, "the rest": 2}, "shares_within_0.3_eV_of_the_conduction_band_bottom_percent": {"Ge 4p": 72, "Pb 6p": 11, "Br 4p": 5, "the rest": 13}, "shares_of_the_highest_filled_state_percent": {"Br 4p": 62, "Ge 4s": 30, "Pb 6s": 8}, "shares_of_the_lowest_empty_state_percent": {"Ge 4p": 72, "Pb 6p": 14, "Br 4p": 1, "the rest": 13}}, "ground_state": {"method": "r²SCAN+rVV10", "program": "our DFT code", "energy_above_hull_meV_per_atom": 22, "magnetic_order": "none"}, "notes_on_the_results": {"notes": ["Part of Pb 6p lies far down, among the s bands, which pull its lower mark down to −15.8 eV, and can pull its centre too, which comes out at −6.08 eV, so neither is given as a value.", "Part of Ge 4p lies far down, among the s bands, which pull its lower mark down to −15.5 eV, and can pull its centre too, which comes out at −5.79 eV, so neither is given as a value.", "The highest energy at which Cs 5p holds most of the states is −8.65 eV, with no empty range between that and the next filled states.", "At the valence-band top the band is so light that few k-points lie near it, so the shares within 0.3 eV of it may be off by 10 points."]}, "run_times": {"this_property": ["Our DFT code, r²SCAN+rVV10 single point with density of states (20 atoms, 4×4×4 k-mesh, 7×7×7 k-mesh for the density of states): 49 s on 16 vCPUs (Intel Xeon)."]}}